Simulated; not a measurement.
{"formula": "Hf2V4Ga3C3", "space_group": "C2/c", "property": "electric field gradients and quadrupole couplings", "method": {"name": "r²SCAN", "program": "dft", "known_error": "In our tests on 74 crystals, 83 quadrupole couplings of various elements lay typically 10% from the measured ones, and within 25% four times in five, though small ones can be far off."}, "notes": ["The gradients are for atoms at rest. Vzz is the tensor's principal value of largest size. A coupling is the size of eQVzz/h, for the isotope's tabulated quadrupole moment Q (Stone, IAEA, INDC(NDS)-0833, 2021). A site's number counts its element's sites in the structure's order.", "Spin–orbit coupling is left out, which can move the gradients at and beside Hf. In our tests it moved some heavy elements' by next to nothing, and Bi's in Bi₂Se₃ by over half."], "caution": "Some of these results are doubtful; see the notes after them.", "values": {"sites": {"Hf": {"Vzz_1e21_V_per_m2": 4.43, "asymmetry": 0.85, "isotope": "177Hf", "quadrupole_coupling_size_MHz": 361, "highest_NQR_line_MHz": 71.3}, "V1": {"Vzz_1e21_V_per_m2": 1.8, "asymmetry": 0.69, "isotope": "51V", "quadrupole_coupling_size_MHz": 2.26, "highest_NQR_line_MHz": 0.459}, "V2": {"Vzz_1e21_V_per_m2": 1.81, "asymmetry": 0.7, "isotope": "51V", "quadrupole_coupling_size_MHz": 2.27, "highest_NQR_line_MHz": 0.462}, "Ga1": {"Vzz_1e21_V_per_m2": -10.4, "asymmetry": 0.1, "Vzz_axis": "at 90° to its shortest bond (to Ga)", "isotope": "69Ga", "quadrupole_coupling_size_MHz": 42.9, "highest_NQR_line_MHz": 21.5}, "Ga2": {"Vzz_1e21_V_per_m2": -10.8, "asymmetry": 0.14, "Vzz_axis": "at 89° to its shortest bond (to Ga)", "isotope": "69Ga", "quadrupole_coupling_size_MHz": 44.8, "highest_NQR_line_MHz": 22.5}, "C1": {"Vzz_1e21_V_per_m2": 0.9, "asymmetry": 0.25}, "C2": {"Vzz_1e21_V_per_m2": 0.51, "asymmetry": 0.91}}}, "structure": {"cell": {"a": 9.058, "b": 5.219, "c": 13.374, "beta": 103.22}, "sites": [["Hf", "8f", 0.0425, 0.0803, 0.8893], ["V", "8f", 0.1101, 0.4083, 0.0785], ["V", "8f", 0.2274, 0.4211, 0.4215], ["Ga", "4e", 0, 0.4573, 0.25], ["Ga", "8f", 0.2305, 0.1454, 0.252], ["C", "4c", 0.25, 0.25, 0], ["C", "8f", 0.0852, 0.2554, 0.5]], "relaxed_in": "r²SCAN", "starting_structure": "a calculated one from the Open Quantum Materials Database"}, "ground_state": {"method": "r²SCAN", "program": "dft", "energy_above_hull_meV_per_atom": 0, "magnetic_order": "none"}, "notes_on_the_results": {"notes": ["By Löwdin's projections, Ga1's p orbital along the axis of Vzz holds 1.03 electrons, and the two across it 0.74 each on average; Ga2's p orbital along the axis of Vzz holds 1.03 electrons, and the two across it 0.75 each on average. These counts move charge from anions to cations, so they compare only between sites with like neighbours, and to about 0.03 electron. In our tests such counts followed large changes of a gradient, but not always those of about 10%.", "At Hf, V1, V2, C1 and C2, a coarser mesh of k-points may change the gradient by up to a quarter, or by 0.04 × 10²¹ V/m² where it is small.", "Where the asymmetry is near 1, Vzz's sign and axis say little."]}, "run_times": {"this_property": ["r²SCAN single point with electric field gradients, 2 runs (24 atoms): 52 s (676 k-points) and 70 s (300 k-points) on 16 vCPUs (Intel Xeon).", "r²SCAN single point (24 atoms, 300 k-points): 65 s on 16 vCPUs (Intel Xeon).", "Together these used 50 vCPU-minutes."]}}